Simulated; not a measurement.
{"material": "amorphous Hf₀.₅Nb₀.₅O₁.₃₇N₀.₅₉ on GaN", "family": "amorphous insulators on GaN and silicon carbide", "design": {"channel": "GaN", "host": "Nb", "guest": "Hf", "share": 0.5, "nitrogen": 0.3}, "what": "one periodic stack of amorphous Hf₀.₅Nb₀.₅O₁.₃₇N₀.₅₉ and GaN(0001), with two interfaces", "formula": "Ga120Hf18Nb18H18N144O54", "method": "Quenched from the melt with the learned potential PET-MAD, and partly relaxed in r²SCAN with the channel's inner planes held. The barriers use this stack's line-up, HSE06 edges for the channel, and dielectric-dependent PBE0 edges for the vibrating glass. The channel is two mirrored halves, whose backs are capped with hydrogen and face each other across a gap.", "check_against_measurements": {"summary": "Barriers for holes were compared with 18 photoemission values from three groups, mostly of simple oxides on GaN. A change of insulator within one group's values was 0.63 eV off, against 1.03 eV for predicting no change, but among the metal oxides alone it was hardly better than predicting no change. Barriers for electrons failed the same check (1.6 eV off, no better than no change), and oxynitrides, the interface's own dipole and the other properties are unchecked.", "properties": {"barrier for holes": {"bar": "missed, with an error in a change of 0.63 eV, where 0.5 was allowed and predicting no change gives 1.03", "least_change_taken_as_resolved": "0.65 eV"}}, "failed": {"barrier for electrons": "an error in a change of 1.63 eV, against a bar of 0.50 and 1.60 for predicting no change"}}, "known_limit": "Against 12 measured cases on GaN and SiC, ten of this method's conduction edges were within about 0.8 eV, as often high as low. MgO's was about 3 eV too low, and that of an oxide of Al and Ti 1.5 eV too high. So a change in the barrier for electrons between insulators was no better than predicting none.", "caveats": ["By our own rule, a cell is partly crystallised if its cations' strongest Bragg peak is over half a perfect crystal's. Glassy ones have 0.15 to 0.4 of it, and some lie between.", "The hybrid's gaps of these glasses can miss those of real films by about 2 eV either way. Silica's is 9.9 eV against a measured 8.9 (Afanas'ev and Stesmans, 2000), and MgO's barriers on GaN are 2.3 eV for holes and 0.1 for electrons, against a measured 1.2 and 2.8 (Supardan and colleagues, 2019)."], "against_photoemission": "This very pair wasn't compared. In the check's HfO₂ on GaN, the barrier for holes is 0.31 eV above the median of 2 series of measurements (whose values span 1.3 eV). Nitrogen moves the valence edge, and this design may miss by another amount.", "quench_ps": 13.8, "partly_crystallised": false, "strongest_bragg_peak_of_the_cations": 0.287, "barriers_ev": {"electrons": 0.452, "holes": 0.047}, "r2scan_gap_at_one_k_point_ev": 2.172, "largest_force_left_ev_angstrom": 0.12, "structure_from_learned_potential": {"lattice_angstrom": [[9.567, 5.524, 0.0], [-9.567, 5.524, 0.0], [0.0, 0.0, 45.489]], "sites_fractional": [["Ga", 0.0066, 0.5092, 0.6191], ["Ga", 0.1678, 0.8377, 0.6171], ["Ga", 0.9981, 0.0012, 0.6158], ["Ga", 0.1696, 0.3403, 0.6167], ["Ga", 0.337, 0.673, 0.6157], ["Ga", 0.332, 0.1723, 0.6172], ["Ga", 0.5017, 0.5071, 0.6127], ["Ga", 0.661, 0.8357, 0.6209], ["Ga", 0.4968, 0.0041, 0.6177], ["Ga", 0.6645, 0.3398, 0.6167], ["Ga", 0.8319, 0.6706, 0.6165], ["Ga", 0.8325, 0.1697, 0.6095], ["N", 0.1683, 0.6722, 0.6026], ["N", 0.3344, 0.0069, 0.6027], ["N", 0.1635, 0.1701, 0.6029], ["N", 0.3326, 0.5047, 0.601], ["N", 0.5037, 0.8425, 0.6028], ["N", 0.4982, 0.3362, 0.6015], ["N", 0.6677, 0.6761, 0.6021], ["N", 0.8296, 0.0003, 0.6034], ["N", 0.6653, 0.1711, 0.6033], ["N", 0.8367, 0.5036, 0.604], ["N", 0.9993, 0.8353, 0.6023], ["N", 0.0004, 0.3384, 0.6036], ["Ga", 0.1669, 0.6677, 0.5599], ["Ga", 0.3333, 0.0007, 0.5599], ["Ga", 0.1667, 0.1671, 0.5598], ["Ga", 0.3331, 0.5008, 0.5588], ["Ga", 0.5013, 0.8346, 0.5601], ["Ga", 0.4992, 0.3329, 0.5591], ["Ga", 0.6674, 0.6689, 0.5595], ["Ga", 0.8323, 0.9974, 0.5594], ["Ga", 0.6642, 0.1667, 0.5592], ["Ga", 0.8344, 0.5007, 0.5604], ["Ga", 0.0003, 0.8331, 0.5597], ["Ga", 0.0022, 0.3362, 0.5593], ["N", 0.0, 0.5, 0.5456], ["N", 0.1667, 0.8333, 0.5456], ["N", 0.0, 0.0, 0.5456], ["N", 0.1667, 0.3333, 0.5456], ["N", 0.3333, 0.6667, 0.5456], ["N", 0.3333, 0.1667, 0.5456], ["N", 0.5, 0.5, 0.5456], ["N", 0.6667, 0.8333, 0.5456], ["N", 0.5, 0.0, 0.5456], ["N", 0.6667, 0.3333, 0.5456], ["N", 0.8333, 0.6667, 0.5456], ["N", 0.8333, 0.1667, 0.5456], ["Ga", 0.0, 0.5, 0.5026], ["Ga", 0.1667, 0.8333, 0.5026], ["Ga", 0.0, 0.0, 0.5026], ["Ga", 0.1667, 0.3333, 0.5026], ["Ga", 0.3333, 0.6667, 0.5026], ["Ga", 0.3333, 0.1667, 0.5026], ["Ga", 0.5, 0.5, 0.5026], ["Ga", 0.6667, 0.8333, 0.5026], ["Ga", 0.5, 0.0, 0.5026], ["Ga", 0.6667, 0.3333, 0.5026], ["Ga", 0.8333, 0.6667, 0.5026], ["Ga", 0.8333, 0.1667, 0.5026], ["N", 0.1667, 0.6667, 0.4885], ["N", 0.3333, 1.0, 0.4885], ["N", 0.1667, 0.1667, 0.4885], ["N", 0.3333, 0.5, 0.4885], ["N", 0.5, 0.8333, 0.4885], ["N", 0.5, 0.3333, 0.4885], ["N", 0.6667, 0.6667, 0.4885], ["N", 0.8333, 1.0, 0.4885], ["N", 0.6667, 0.1667, 0.4885], ["N", 0.8333, 0.5, 0.4885], ["N", 0.0, 0.8333, 0.4885], ["N", 1.0, 0.3333, 0.4885], ["Ga", 0.1667, 0.6667, 0.4455], ["Ga", 0.3333, 1.0, 0.4455], ["Ga", 0.1667, 0.1667, 0.4455], ["Ga", 0.3333, 0.5, 0.4455], ["Ga", 0.5, 0.8333, 0.4455], ["Ga", 0.5, 0.3333, 0.4455], ["Ga", 0.6667, 0.6667, 0.4455], ["Ga", 0.8333, 1.0, 0.4455], ["Ga", 0.6667, 0.1667, 0.4455], ["Ga", 0.8333, 0.5, 0.4455], ["Ga", 0.0, 0.8333, 0.4455], ["Ga", 1.0, 0.3333, 0.4455], ["N", 0.0, 0.5, 0.4314], ["N", 0.1667, 0.8333, 0.4314], ["N", 0.0, 0.0, 0.4314], ["N", 0.1667, 0.3333, 0.4314], ["N", 0.3333, 0.6667, 0.4314], ["N", 0.3333, 0.1667, 0.4314], ["N", 0.5, 0.5, 0.4314], ["N", 0.6667, 0.8333, 0.4314], ["N", 0.5, 0.0, 0.4314], ["N", 0.6667, 0.3333, 0.4314], ["N", 0.8333, 0.6667, 0.4314], ["N", 0.8333, 0.1667, 0.4314], ["Ga", 0.0, 0.5, 0.3884], ["Ga", 0.1667, 0.8333, 0.3884], ["Ga", 0.0, 0.0, 0.3884], ["Ga", 0.1667, 0.3333, 0.3884], ["Ga", 0.3333, 0.6667, 0.3884], ["Ga", 0.3333, 0.1667, 0.3884], ["Ga", 0.5, 0.5, 0.3884], ["Ga", 0.6667, 0.8333, 0.3884], ["Ga", 0.5, 0.0, 0.3884], ["Ga", 0.6667, 0.3333, 0.3884], ["Ga", 0.8333, 0.6667, 0.3884], ["Ga", 0.8333, 0.1667, 0.3884], ["N", 0.1667, 0.6667, 0.3743], ["N", 0.3333, 1.0, 0.3743], ["N", 0.1667, 0.1667, 0.3743], ["N", 0.3333, 0.5, 0.3743], ["N", 0.5, 0.8333, 0.3743], ["N", 0.5, 0.3333, 0.3743], ["N", 0.6667, 0.6667, 0.3743], ["N", 0.8333, 1.0, 0.3743], ["N", 0.6667, 0.1667, 0.3743], ["N", 0.8333, 0.5, 0.3743], ["N", 0.0, 0.8333, 0.3743], ["N", 1.0, 0.3333, 0.3743], ["H", 0.3333, 1.0, 0.3519], ["H", 0.1667, 0.1667, 0.3519], ["H", 0.3333, 0.5, 0.3519], ["H", 0.5, 0.8333, 0.3519], ["H", 0.6667, 0.6667, 0.3519], ["H", 0.6667, 0.1667, 0.3519], ["H", 0.8333, 0.5, 0.3519], ["H", 0.0, 0.8333, 0.3519], ["H", 1.0, 0.3333, 0.3519], ["Ga", 0.0005, 0.5066, 0.9995], ["Ga", 0.1658, 0.8393, 0.0004], ["Ga", 0.9921, 0.9996, 0.0009], ["Ga", 0.1635, 0.3324, 0.9996], ["Ga", 0.3285, 0.6679, 0.9987], ["Ga", 0.3313, 0.1679, 0.0037], ["Ga", 0.4997, 0.5014, 0.9999], ["Ga", 0.6625, 0.8343, 0.0004], ["Ga", 0.4994, 0.0034, 0.0008], ["Ga", 0.6683, 0.3366, 0.9998], ["Ga", 0.8308, 0.6679, 0.0], ["Ga", 0.8303, 0.1688, 0.0004], ["N", 0.1656, 0.672, 0.014], ["N", 0.3322, 0.0014, 0.0153], ["N", 0.1613, 0.1657, 0.0147], ["N", 0.3308, 0.501, 0.0129], ["N", 0.4954, 0.8334, 0.0141], ["N", 0.5011, 0.3359, 0.0142], ["N", 0.6654, 0.6686, 0.0144], ["N", 0.8275, 0.0006, 0.0152], ["N", 0.6645, 0.1697, 0.0144], ["N", 0.8336, 0.5033, 0.0143], ["N", 0.9972, 0.8343, 0.0141], ["N", 0.9999, 0.3383, 0.013], ["Ga", 0.1667, 0.6674, 0.0568], ["Ga", 0.3332, 0.9994, 0.0578], ["Ga", 0.1653, 0.1664, 0.0575], ["Ga", 0.3332, 0.5004, 0.0564], ["Ga", 0.4993, 0.833, 0.0569], ["Ga", 0.5014, 0.3345, 0.0573], ["Ga", 0.6669, 0.6672, 0.057], ["Ga", 0.8323, 0.9998, 0.0574], ["Ga", 0.6665, 0.1672, 0.0571], ["Ga", 0.8338, 0.5007, 0.057], ["Ga", 0.9996, 0.8332, 0.057], ["Ga", 0.0001, 0.3342, 0.0565], ["N", 0.0, 0.5, 0.0712], ["N", 0.1667, 0.8333, 0.0712], ["N", 0.0, 0.0, 0.0712], ["N", 0.1667, 0.3333, 0.0712], ["N", 0.3333, 0.6667, 0.0712], ["N", 0.3333, 0.1667, 0.0712], ["N", 0.5, 0.5, 0.0712], ["N", 0.6667, 0.8333, 0.0712], ["N", 0.5, 0.0, 0.0712], ["N", 0.6667, 0.3333, 0.0712], ["N", 0.8333, 0.6667, 0.0712], ["N", 0.8333, 0.1667, 0.0712], ["Ga", 0.0, 0.5, 0.1142], ["Ga", 0.1667, 0.8333, 0.1142], ["Ga", 0.0, 0.0, 0.1142], ["Ga", 0.1667, 0.3333, 0.1142], ["Ga", 0.3333, 0.6667, 0.1142], ["Ga", 0.3333, 0.1667, 0.1142], ["Ga", 0.5, 0.5, 0.1142], ["Ga", 0.6667, 0.8333, 0.1142], ["Ga", 0.5, 0.0, 0.1142], ["Ga", 0.6667, 0.3333, 0.1142], ["Ga", 0.8333, 0.6667, 0.1142], ["Ga", 0.8333, 0.1667, 0.1142], ["N", 0.1667, 0.6667, 0.1283], ["N", 0.3333, 1.0, 0.1283], ["N", 0.1667, 0.1667, 0.1283], ["N", 0.3333, 0.5, 0.1283], ["N", 0.5, 0.8333, 0.1283], ["N", 0.5, 0.3333, 0.1283], ["N", 0.6667, 0.6667, 0.1283], ["N", 0.8333, 1.0, 0.1283], ["N", 0.6667, 0.1667, 0.1283], ["N", 0.8333, 0.5, 0.1283], ["N", 0.0, 0.8333, 0.1283], ["N", 1.0, 0.3333, 0.1283], ["Ga", 0.1667, 0.6667, 0.1713], ["Ga", 0.3333, 1.0, 0.1713], ["Ga", 0.1667, 0.1667, 0.1713], ["Ga", 0.3333, 0.5, 0.1713], ["Ga", 0.5, 0.8333, 0.1713], ["Ga", 0.5, 0.3333, 0.1713], ["Ga", 0.6667, 0.6667, 0.1713], ["Ga", 0.8333, 1.0, 0.1713], ["Ga", 0.6667, 0.1667, 0.1713], ["Ga", 0.8333, 0.5, 0.1713], ["Ga", 0.0, 0.8333, 0.1713], ["Ga", 1.0, 0.3333, 0.1713], ["N", 0.0, 0.5, 0.1854], ["N", 0.1667, 0.8333, 0.1854], ["N", 0.0, 0.0, 0.1854], ["N", 0.1667, 0.3333, 0.1854], ["N", 0.3333, 0.6667, 0.1854], ["N", 0.3333, 0.1667, 0.1854], ["N", 0.5, 0.5, 0.1854], ["N", 0.6667, 0.8333, 0.1854], ["N", 0.5, 0.0, 0.1854], ["N", 0.6667, 0.3333, 0.1854], ["N", 0.8333, 0.6667, 0.1854], ["N", 0.8333, 0.1667, 0.1854], ["Ga", 0.0, 0.5, 0.2284], ["Ga", 0.1667, 0.8333, 0.2284], ["Ga", 0.0, 0.0, 0.2284], ["Ga", 0.1667, 0.3333, 0.2284], ["Ga", 0.3333, 0.6667, 0.2284], ["Ga", 0.3333, 0.1667, 0.2284], ["Ga", 0.5, 0.5, 0.2284], ["Ga", 0.6667, 0.8333, 0.2284], ["Ga", 0.5, 0.0, 0.2284], ["Ga", 0.6667, 0.3333, 0.2284], ["Ga", 0.8333, 0.6667, 0.2284], ["Ga", 0.8333, 0.1667, 0.2284], ["N", 0.1667, 0.6667, 0.2424], ["N", 0.3333, 1.0, 0.2424], ["N", 0.1667, 0.1667, 0.2424], ["N", 0.3333, 0.5, 0.2424], ["N", 0.5, 0.8333, 0.2424], ["N", 0.5, 0.3333, 0.2424], ["N", 0.6667, 0.6667, 0.2424], ["N", 0.8333, 1.0, 0.2424], ["N", 0.6667, 0.1667, 0.2424], ["N", 0.8333, 0.5, 0.2424], ["N", 0.0, 0.8333, 0.2424], ["N", 1.0, 0.3333, 0.2424], ["H", 0.3333, 1.0, 0.2649], ["H", 0.1667, 0.1667, 0.2649], ["H", 0.3333, 0.5, 0.2649], ["H", 0.5, 0.8333, 0.2649], ["H", 0.6667, 0.6667, 0.2649], ["H", 0.6667, 0.1667, 0.2649], ["H", 0.8333, 0.5, 0.2649], ["H", 0.0, 0.8333, 0.2649], ["H", 1.0, 0.3333, 0.2649], ["N", 0.9833, 0.8321, 0.8156], ["N", 0.1361, 0.0732, 0.9154], ["Hf", 0.2554, 0.1151, 0.7506], ["O", 0.9538, 0.9758, 0.961], ["O", 0.3064, 0.4654, 0.705], ["Hf", 0.8306, 0.6935, 0.8774], ["O", 0.1673, 0.3015, 0.9592], ["Hf", 0.7997, 0.8604, 0.8118], ["O", 0.8862, 0.5718, 0.853], ["N", 0.3426, 0.3871, 0.8091], ["N", 0.5026, 0.6732, 0.9086], ["O", 0.3092, 0.718, 0.7084], ["N", 0.1818, 0.2489, 0.7491], ["O", 0.6426, 0.3359, 0.6565], ["Hf", 0.8806, 0.3975, 0.7311], ["O", 0.0101, 0.5454, 0.9588], ["O", 0.2002, 0.3738, 0.6568], ["O", 0.9833, 0.9864, 0.6571], ["N", 0.7277, 0.678, 0.7143], ["O", 0.4581, 0.2347, 0.7567], ["Nb", 0.5113, 0.5384, 0.8225], ["O", 0.5213, 0.5098, 0.9596], ["Nb", 0.1697, 0.6545, 0.9287], ["N", 0.1273, 0.1777, 0.8492], ["N", 0.4784, 0.9984, 0.959], ["O", 0.612, 0.8517, 0.73], ["Hf", 0.4818, 0.8341, 0.934], ["N", 0.6201, 0.444, 0.8103], ["Hf", 0.905, 0.3997, 0.8603], ["Hf", 0.7222, 0.0624, 0.8679], ["N", 0.9081, 0.126, 0.8965], ["Nb", 0.2575, 0.2413, 0.9341], ["O", 0.4421, 0.1879, 0.9125], ["O", 0.8274, 0.0285, 0.7903], ["N", 0.8062, 0.6703, 0.6577], ["Hf", 0.9259, 0.7315, 0.7363], ["O", 0.0139, 0.8717, 0.879], ["Nb", 0.2115, 0.5633, 0.6821], ["O", 0.9017, 0.4189, 0.905], ["O", 0.2539, 0.0686, 0.7971], ["O", 0.166, 0.8776, 0.9593], ["Nb", 0.0067, 0.05, 0.8772], ["Nb", 0.3693, 0.545, 0.884], ["O", 0.5695, 0.9372, 0.8405], ["O", 0.8233, 0.1531, 0.961], ["O", 0.8878, 0.4281, 0.8128], ["Nb", 0.1394, 0.859, 0.798], ["N", 0.665, 0.851, 0.664], ["Hf", 0.8163, 0.0147, 0.9349], ["Hf", 0.5098, 0.1785, 0.6883], ["O", 0.0862, 0.4473, 0.7229], ["N", 0.8087, 0.8158, 0.9128], ["Hf", 0.6124, 0.6901, 0.7514], ["Nb", 0.6457, 0.6657, 0.9352], ["Hf", 0.5539, 0.3212, 0.8818], ["Nb", 0.2278, 0.431, 0.7486], ["O", 0.8278, 0.6686, 0.9584], ["Nb", 0.3654, 0.3739, 0.6764], ["O", 0.3243, 0.371, 0.9031], ["Nb", 0.1535, 0.9987, 0.6774], ["Nb", 0.6148, 0.316, 0.7812], ["Hf", 0.4882, 0.8536, 0.6856], ["O", 0.1163, 0.8977, 0.7566], ["Nb", 0.3491, 0.0124, 0.9359], ["N", 0.7783, 0.4494, 0.7638], ["O", 0.0267, 0.6572, 0.782], ["O", 0.5, 0.5076, 0.6537], ["O", 0.2977, 0.0738, 0.7103], ["O", 0.0415, 0.3806, 0.7783], ["N", 0.355, 0.6875, 0.6566], ["N", 0.3007, 0.6715, 0.957], ["O", 0.4332, 0.525, 0.7521], ["O", 0.4145, 0.2069, 0.8505], ["Hf", 0.8358, 0.5889, 0.8079], ["N", 0.3178, 0.1856, 0.6595], ["O", 0.6881, 0.2546, 0.8702], ["O", 0.8649, 0.2149, 0.8397], ["O", 0.2354, 0.7684, 0.8174], ["O", 0.0514, 0.521, 0.6589], ["O", 0.2091, 0.5517, 0.8998], ["O", 0.4741, 0.9092, 0.7767], ["O", 0.6518, 0.1723, 0.7928], ["O", 0.332, 0.1657, 0.9628], ["O", 0.5067, 0.3654, 0.7013], ["O", 0.499, 0.0168, 0.6594], ["O", 0.7967, 0.1862, 0.7479], ["O", 0.6375, 0.9793, 0.908], ["Hf", 0.8552, 0.2201, 0.7948], ["Nb", 0.11, 0.5522, 0.8042], ["N", 0.5842, 0.7256, 0.7981], ["O", 0.1073, 0.4946, 0.8422], ["O", 0.71, 0.3093, 0.7059], ["O", 0.2752, 0.592, 0.7848], ["N", 0.3082, 0.8462, 0.9138], ["Nb", 0.6129, 0.0123, 0.7482], ["Hf", 0.725, 0.5016, 0.6893], ["Hf", 0.0021, 0.8624, 0.9312], ["O", 0.7995, 0.7213, 0.7732], ["O", 0.8264, 0.9512, 0.8518], ["O", 0.7121, 0.3647, 0.9599], ["N", 0.6427, 0.8199, 0.9581], ["N", 0.5249, 0.0313, 0.7166], ["N", 0.9125, 0.5779, 0.7114], ["Hf", 0.4435, 0.7933, 0.8129], ["O", 0.4071, 0.6331, 0.8452], ["O", 0.7337, 0.6793, 0.8384], ["O", 0.9961, 0.6837, 0.9151], ["Nb", 0.8314, 0.4945, 0.9328], ["Nb", 0.2807, 0.2123, 0.827], ["Nb", 0.8077, 0.8129, 0.6796], ["N", 0.1746, 0.8734, 0.6579], ["N", 0.6992, 0.5179, 0.9063], ["O", 0.4988, 0.4754, 0.8634], ["O", 0.9894, 0.8926, 0.7072]]}, "structure_after_r2scan": {"lattice_angstrom": [[9.567, 5.524, 0.0], [-9.567, 5.524, 0.0], [0.0, 0.0, 45.489]], "sites_fractional": [["Ga", 0.0075, 0.5051, 0.6195], ["Ga", 0.1676, 0.8339, 0.6172], ["Ga", 0.9984, 0.9974, 0.6165], ["Ga", 0.171, 0.3367, 0.617], ["Ga", 0.3366, 0.6687, 0.6161], ["Ga", 0.3323, 0.168, 0.6174], ["Ga", 0.5017, 0.5029, 0.6132], ["Ga", 0.6619, 0.8315, 0.6213], ["Ga", 0.4974, 0.9993, 0.6182], ["Ga", 0.6649, 0.335, 0.6169], ["Ga", 0.8321, 0.6663, 0.617], ["Ga", 0.8332, 0.1669, 0.6101], ["N", 0.1684, 0.6687, 0.6026], ["N", 0.3352, 0.003, 0.6029], ["N", 0.1637, 0.1664, 0.6029], ["N", 0.3337, 0.5013, 0.6011], ["N", 0.5041, 0.8383, 0.6031], ["N", 0.499, 0.3328, 0.6017], ["N", 0.6681, 0.672, 0.6024], ["N", 0.8304, 0.9975, 0.6037], ["N", 0.6653, 0.1667, 0.6032], ["N", 0.8373, 0.4997, 0.6041], ["N", 0.9992, 0.832, 0.6023], ["N", 0.0017, 0.3352, 0.6036], ["Ga", 0.167, 0.6673, 0.5601], ["Ga", 0.3335, 0.0003, 0.5602], ["Ga", 0.1666, 0.1667, 0.56], ["Ga", 0.3333, 0.5005, 0.5591], ["Ga", 0.5013, 0.8342, 0.5604], ["Ga", 0.4993, 0.3326, 0.5594], ["Ga", 0.6675, 0.6684, 0.5599], ["Ga", 0.8324, 0.9971, 0.5597], ["Ga", 0.6642, 0.1662, 0.5594], ["Ga", 0.8345, 0.5004, 0.5606], ["Ga", 0.0001, 0.8327, 0.5599], ["Ga", 0.0023, 0.3358, 0.5596], ["N", 0.0, 0.5, 0.5456], ["N", 0.1667, 0.8333, 0.5456], ["N", 0.0, 0.0, 0.5456], ["N", 0.1667, 0.3333, 0.5456], ["N", 0.3333, 0.6667, 0.5456], ["N", 0.3333, 0.1667, 0.5456], ["N", 0.5, 0.5, 0.5456], ["N", 0.6667, 0.8333, 0.5456], ["N", 0.5, 0.0, 0.5456], ["N", 0.6667, 0.3333, 0.5456], ["N", 0.8333, 0.6667, 0.5456], ["N", 0.8333, 0.1667, 0.5456], ["Ga", 0.0, 0.5, 0.5026], ["Ga", 0.1667, 0.8333, 0.5026], ["Ga", 0.0, 0.0, 0.5026], ["Ga", 0.1667, 0.3333, 0.5026], ["Ga", 0.3333, 0.6667, 0.5026], ["Ga", 0.3333, 0.1667, 0.5026], ["Ga", 0.5, 0.5, 0.5026], ["Ga", 0.6667, 0.8333, 0.5026], ["Ga", 0.5, 0.0, 0.5026], ["Ga", 0.6667, 0.3333, 0.5026], ["Ga", 0.8333, 0.6667, 0.5026], ["Ga", 0.8333, 0.1667, 0.5026], ["N", 0.1667, 0.6667, 0.4885], ["N", 0.3333, 1.0, 0.4885], ["N", 0.1667, 0.1667, 0.4885], ["N", 0.3333, 0.5, 0.4885], ["N", 0.5, 0.8333, 0.4885], ["N", 0.5, 0.3333, 0.4885], ["N", 0.6667, 0.6667, 0.4885], ["N", 0.8333, 1.0, 0.4885], ["N", 0.6667, 0.1667, 0.4885], ["N", 0.8333, 0.5, 0.4885], ["N", 0.0, 0.8333, 0.4885], ["N", 1.0, 0.3333, 0.4885], ["Ga", 0.1667, 0.6667, 0.4455], ["Ga", 0.3333, 1.0, 0.4455], ["Ga", 0.1667, 0.1667, 0.4455], ["Ga", 0.3333, 0.5, 0.4455], ["Ga", 0.5, 0.8333, 0.4455], ["Ga", 0.5, 0.3333, 0.4455], ["Ga", 0.6667, 0.6667, 0.4455], ["Ga", 0.8333, 1.0, 0.4455], ["Ga", 0.6667, 0.1667, 0.4455], ["Ga", 0.8333, 0.5, 0.4455], ["Ga", 0.0, 0.8333, 0.4455], ["Ga", 1.0, 0.3333, 0.4455], ["N", 0.0, 0.5, 0.4314], ["N", 0.1667, 0.8333, 0.4314], ["N", 0.0, 0.0, 0.4314], ["N", 0.1667, 0.3333, 0.4314], ["N", 0.3333, 0.6667, 0.4314], ["N", 0.3333, 0.1667, 0.4314], ["N", 0.5, 0.5, 0.4314], ["N", 0.6667, 0.8333, 0.4314], ["N", 0.5, 0.0, 0.4314], ["N", 0.6667, 0.3333, 0.4314], ["N", 0.8333, 0.6667, 0.4314], ["N", 0.8333, 0.1667, 0.4314], ["Ga", 0.0, 0.5, 0.3884], ["Ga", 0.1667, 0.8333, 0.3884], ["Ga", 0.0, 0.0, 0.3884], ["Ga", 0.1667, 0.3333, 0.3884], ["Ga", 0.3333, 0.6667, 0.3884], ["Ga", 0.3333, 0.1667, 0.3884], ["Ga", 0.5, 0.5, 0.3884], ["Ga", 0.6667, 0.8333, 0.3884], ["Ga", 0.5, 0.0, 0.3884], ["Ga", 0.6667, 0.3333, 0.3884], ["Ga", 0.8333, 0.6667, 0.3884], ["Ga", 0.8333, 0.1667, 0.3884], ["N", 0.1667, 0.6667, 0.3743], ["N", 0.3333, 1.0, 0.3743], ["N", 0.1667, 0.1667, 0.3743], ["N", 0.3333, 0.5, 0.3743], ["N", 0.5, 0.8333, 0.3743], ["N", 0.5, 0.3333, 0.3743], ["N", 0.6667, 0.6667, 0.3743], ["N", 0.8333, 1.0, 0.3743], ["N", 0.6667, 0.1667, 0.3743], ["N", 0.8333, 0.5, 0.3743], ["N", 0.0, 0.8333, 0.3743], ["N", 1.0, 0.3333, 0.3743], ["H", 0.3333, 1.0, 0.3519], ["H", 0.1667, 0.1667, 0.3519], ["H", 0.3333, 0.5, 0.3519], ["H", 0.5, 0.8333, 0.3519], ["H", 0.6667, 0.6667, 0.3519], ["H", 0.6667, 0.1667, 0.3519], ["H", 0.8333, 0.5, 0.3519], ["H", 0.0, 0.8333, 0.3519], ["H", 1.0, 0.3333, 0.3519], ["Ga", 0.0013, 0.5041, 0.9996], ["Ga", 0.1667, 0.8351, 0.0002], ["Ga", 0.993, 0.9961, 0.0009], ["Ga", 0.1662, 0.3296, 0.9992], ["Ga", 0.3301, 0.6655, 0.9988], ["Ga", 0.3307, 0.1637, 0.0033], ["Ga", 0.5018, 0.4998, 0.9999], ["Ga", 0.6638, 0.8303, 0.9989], ["Ga", 0.5014, 1.0, 0.0007], ["Ga", 0.6686, 0.3332, 1.0], ["Ga", 0.8316, 0.665, 0.9996], ["Ga", 0.8323, 0.1657, 0.9998], ["N", 0.1663, 0.6688, 0.0142], ["N", 0.3331, 0.9977, 0.0151], ["N", 0.1619, 0.1626, 0.0147], ["N", 0.3326, 0.4986, 0.0129], ["N", 0.4976, 0.8306, 0.014], ["N", 0.5007, 0.3322, 0.0139], ["N", 0.6673, 0.6664, 0.0143], ["N", 0.8286, 0.9976, 0.0148], ["N", 0.6669, 0.1672, 0.0142], ["N", 0.834, 0.5006, 0.0143], ["N", 0.9989, 0.8313, 0.0139], ["N", 0.0018, 0.3359, 0.0126], ["Ga", 0.1669, 0.6671, 0.0569], ["Ga", 0.3333, 0.9989, 0.0575], ["Ga", 0.1653, 0.1661, 0.0574], ["Ga", 0.3333, 0.5001, 0.0563], ["Ga", 0.4999, 0.8327, 0.0567], ["Ga", 0.5011, 0.334, 0.057], ["Ga", 0.6672, 0.6673, 0.0568], ["Ga", 0.8321, 0.9993, 0.0571], ["Ga", 0.6668, 0.1668, 0.057], ["Ga", 0.8337, 0.5006, 0.0569], ["Ga", 0.9998, 0.8328, 0.0568], ["Ga", 0.0003, 0.3338, 0.0563], ["N", 0.0, 0.5, 0.0712], ["N", 0.1667, 0.8333, 0.0712], ["N", 0.0, 0.0, 0.0712], ["N", 0.1667, 0.3333, 0.0712], ["N", 0.3333, 0.6667, 0.0712], ["N", 0.3333, 0.1667, 0.0712], ["N", 0.5, 0.5, 0.0712], ["N", 0.6667, 0.8333, 0.0712], ["N", 0.5, 0.0, 0.0712], ["N", 0.6667, 0.3333, 0.0712], ["N", 0.8333, 0.6667, 0.0712], ["N", 0.8333, 0.1667, 0.0712], ["Ga", 0.0, 0.5, 0.1142], ["Ga", 0.1667, 0.8333, 0.1142], ["Ga", 0.0, 0.0, 0.1142], ["Ga", 0.1667, 0.3333, 0.1142], ["Ga", 0.3333, 0.6667, 0.1142], ["Ga", 0.3333, 0.1667, 0.1142], ["Ga", 0.5, 0.5, 0.1142], ["Ga", 0.6667, 0.8333, 0.1142], ["Ga", 0.5, 0.0, 0.1142], ["Ga", 0.6667, 0.3333, 0.1142], ["Ga", 0.8333, 0.6667, 0.1142], ["Ga", 0.8333, 0.1667, 0.1142], ["N", 0.1667, 0.6667, 0.1283], ["N", 0.3333, 1.0, 0.1283], ["N", 0.1667, 0.1667, 0.1283], ["N", 0.3333, 0.5, 0.1283], ["N", 0.5, 0.8333, 0.1283], ["N", 0.5, 0.3333, 0.1283], ["N", 0.6667, 0.6667, 0.1283], ["N", 0.8333, 1.0, 0.1283], ["N", 0.6667, 0.1667, 0.1283], ["N", 0.8333, 0.5, 0.1283], ["N", 0.0, 0.8333, 0.1283], ["N", 1.0, 0.3333, 0.1283], ["Ga", 0.1667, 0.6667, 0.1713], ["Ga", 0.3333, 1.0, 0.1713], ["Ga", 0.1667, 0.1667, 0.1713], ["Ga", 0.3333, 0.5, 0.1713], ["Ga", 0.5, 0.8333, 0.1713], ["Ga", 0.5, 0.3333, 0.1713], ["Ga", 0.6667, 0.6667, 0.1713], ["Ga", 0.8333, 1.0, 0.1713], ["Ga", 0.6667, 0.1667, 0.1713], ["Ga", 0.8333, 0.5, 0.1713], ["Ga", 0.0, 0.8333, 0.1713], ["Ga", 1.0, 0.3333, 0.1713], ["N", 0.0, 0.5, 0.1854], ["N", 0.1667, 0.8333, 0.1854], ["N", 0.0, 0.0, 0.1854], ["N", 0.1667, 0.3333, 0.1854], ["N", 0.3333, 0.6667, 0.1854], ["N", 0.3333, 0.1667, 0.1854], ["N", 0.5, 0.5, 0.1854], ["N", 0.6667, 0.8333, 0.1854], ["N", 0.5, 0.0, 0.1854], ["N", 0.6667, 0.3333, 0.1854], ["N", 0.8333, 0.6667, 0.1854], ["N", 0.8333, 0.1667, 0.1854], ["Ga", 0.0, 0.5, 0.2284], ["Ga", 0.1667, 0.8333, 0.2284], ["Ga", 0.0, 0.0, 0.2284], ["Ga", 0.1667, 0.3333, 0.2284], ["Ga", 0.3333, 0.6667, 0.2284], ["Ga", 0.3333, 0.1667, 0.2284], ["Ga", 0.5, 0.5, 0.2284], ["Ga", 0.6667, 0.8333, 0.2284], ["Ga", 0.5, 0.0, 0.2284], ["Ga", 0.6667, 0.3333, 0.2284], ["Ga", 0.8333, 0.6667, 0.2284], ["Ga", 0.8333, 0.1667, 0.2284], ["N", 0.1667, 0.6667, 0.2424], ["N", 0.3333, 1.0, 0.2424], ["N", 0.1667, 0.1667, 0.2424], ["N", 0.3333, 0.5, 0.2424], ["N", 0.5, 0.8333, 0.2424], ["N", 0.5, 0.3333, 0.2424], ["N", 0.6667, 0.6667, 0.2424], ["N", 0.8333, 1.0, 0.2424], ["N", 0.6667, 0.1667, 0.2424], ["N", 0.8333, 0.5, 0.2424], ["N", 0.0, 0.8333, 0.2424], ["N", 1.0, 0.3333, 0.2424], ["H", 0.3333, 1.0, 0.2649], ["H", 0.1667, 0.1667, 0.2649], ["H", 0.3333, 0.5, 0.2649], ["H", 0.5, 0.8333, 0.2649], ["H", 0.6667, 0.6667, 0.2649], ["H", 0.6667, 0.1667, 0.2649], ["H", 0.8333, 0.5, 0.2649], ["H", 0.0, 0.8333, 0.2649], ["H", 1.0, 0.3333, 0.2649], ["N", 0.9872, 0.8069, 0.8158], ["N", 0.1273, 0.0669, 0.9153], ["Hf", 0.2588, 0.0918, 0.751], ["O", 0.9546, 0.9644, 0.9611], ["O", 0.3072, 0.4464, 0.7053], ["Hf", 0.85, 0.6796, 0.8773], ["O", 0.1804, 0.2977, 0.9595], ["Hf", 0.8017, 0.8343, 0.8122], ["O", 0.8934, 0.5474, 0.8535], ["N", 0.3519, 0.3639, 0.8094], ["N", 0.5012, 0.6567, 0.9084], ["O", 0.3153, 0.6962, 0.7093], ["N", 0.1874, 0.2274, 0.7485], ["O", 0.646, 0.3227, 0.6566], ["Hf", 0.8827, 0.3778, 0.7317], ["O", 0.009, 0.5427, 0.959], ["O", 0.2038, 0.367, 0.6569], ["O", 0.9849, 0.9768, 0.6574], ["N", 0.7298, 0.6617, 0.7143], ["O", 0.4605, 0.2107, 0.7568], ["Nb", 0.5163, 0.5139, 0.8243], ["O", 0.5283, 0.5092, 0.9599], ["Nb", 0.1763, 0.665, 0.9299], ["N", 0.1152, 0.15, 0.8452], ["N", 0.4861, 0.9909, 0.959], ["O", 0.6165, 0.8345, 0.7307], ["Hf", 0.4902, 0.8214, 0.9334], ["N", 0.6237, 0.4117, 0.8133], ["Hf", 0.9047, 0.3709, 0.8612], ["Hf", 0.7153, 0.0373, 0.8666], ["N", 0.9059, 0.1158, 0.8948], ["Nb", 0.2594, 0.2319, 0.9326], ["O", 0.4404, 0.1944, 0.9136], ["O", 0.829, 0.0008, 0.7897], ["N", 0.8101, 0.6589, 0.6583], ["Hf", 0.929, 0.7171, 0.7368], ["O", 0.0237, 0.8653, 0.8793], ["Nb", 0.2121, 0.5452, 0.682], ["O", 0.8951, 0.3992, 0.9057], ["O", 0.2552, 0.0437, 0.7973], ["O", 0.1682, 0.8556, 0.958], ["Nb", 0.0024, 0.0363, 0.8762], ["Nb", 0.3578, 0.5347, 0.884], ["O", 0.5618, 0.9121, 0.8398], ["O", 0.8313, 0.1478, 0.9605], ["O", 0.8926, 0.4019, 0.8135], ["Nb", 0.1428, 0.8317, 0.7983], ["N", 0.6671, 0.8394, 0.6641], ["Hf", 0.8183, 0.0057, 0.9347], ["Hf", 0.5151, 0.1626, 0.6892], ["O", 0.0859, 0.4255, 0.7225], ["N", 0.8131, 0.8062, 0.9119], ["Hf", 0.6123, 0.6695, 0.7522], ["Nb", 0.6507, 0.6467, 0.932], ["Hf", 0.5556, 0.3076, 0.8805], ["Nb", 0.2277, 0.4082, 0.7486], ["O", 0.8313, 0.662, 0.9581], ["Nb", 0.3691, 0.3593, 0.6771], ["O", 0.2966, 0.3562, 0.9006], ["Nb", 0.1526, 0.9846, 0.6779], ["Nb", 0.614, 0.2871, 0.7827], ["Hf", 0.4885, 0.8374, 0.6863], ["O", 0.1204, 0.8727, 0.7566], ["Nb", 0.3602, 0.01, 0.9364], ["N", 0.7761, 0.4193, 0.7653], ["O", 0.0291, 0.6292, 0.783], ["O", 0.5002, 0.4947, 0.6539], ["O", 0.3011, 0.0577, 0.7099], ["O", 0.0435, 0.3543, 0.7781], ["N", 0.3545, 0.6764, 0.6567], ["N", 0.3019, 0.6688, 0.9575], ["O", 0.4353, 0.5054, 0.7517], ["O", 0.4049, 0.1784, 0.8528], ["Hf", 0.8371, 0.5613, 0.8084], ["N", 0.3134, 0.1729, 0.6594], ["O", 0.6861, 0.2338, 0.8698], ["O", 0.8565, 0.1864, 0.8386], ["O", 0.2339, 0.7367, 0.8185], ["O", 0.0525, 0.5094, 0.6589], ["O", 0.2119, 0.5628, 0.8995], ["O", 0.467, 0.8797, 0.7761], ["O", 0.6505, 0.1375, 0.791], ["O", 0.3214, 0.1448, 0.9628], ["O", 0.5104, 0.3502, 0.7013], ["O", 0.5001, 0.0045, 0.6596], ["O", 0.7993, 0.1644, 0.7473], ["O", 0.6382, 0.9667, 0.9074], ["Hf", 0.8574, 0.1922, 0.7941], ["Nb", 0.1105, 0.5229, 0.8055], ["N", 0.587, 0.7001, 0.7988], ["O", 0.1085, 0.4593, 0.8432], ["O", 0.7142, 0.2932, 0.7058], ["O", 0.2741, 0.5635, 0.7849], ["N", 0.3154, 0.8493, 0.913], ["Nb", 0.6124, 0.9925, 0.749], ["Hf", 0.7289, 0.4872, 0.6897], ["Hf", 0.004, 0.8547, 0.9311], ["O", 0.7992, 0.6931, 0.7734], ["O", 0.8194, 0.9245, 0.8519], ["O", 0.7095, 0.354, 0.9601], ["N", 0.647, 0.8165, 0.9571], ["N", 0.5271, 0.0127, 0.7167], ["N", 0.9135, 0.5605, 0.7129], ["Hf", 0.4418, 0.7665, 0.8123], ["O", 0.4061, 0.6105, 0.8446], ["O", 0.7402, 0.6531, 0.8386], ["O", 0.9899, 0.6708, 0.9136], ["Nb", 0.834, 0.4811, 0.9333], ["Nb", 0.2796, 0.1863, 0.827], ["Nb", 0.8064, 0.7978, 0.6807], ["N", 0.1735, 0.8607, 0.658], ["N", 0.7015, 0.5115, 0.9065], ["O", 0.4982, 0.4569, 0.8652], ["O", 0.9915, 0.8781, 0.7076]]}, "definitions": "The barrier for holes is the channel's valence edge less the insulator's, and that for electrons is the insulator's conduction edge less the channel's. By our own rule, the glass's valence edge passes over one filled level for every 20 anions, which in oxides usually puts it 0.2 to 0.7 eV under the highest, and with nitrogen can put it further. Its conduction edge passes over up to as many empty levels that are spread over fewer than ten atoms.", "run_times": ["r²SCAN and HSE06 on the channel's crystal (4 atoms): 11 s on 16 vCPUs (Intel Xeon).", "melt, quench and vibrations of the glass with PET-MAD, 6 runs (101 atoms): 1,695 to 5,231 s each on 4 vCPUs (AMD EPYC).", "r²SCAN relaxation of the glass in the DFT code, 6 runs (101 atoms): 303 to 1,516 s each on 16 vCPUs (Intel Xeon).", "levels of the glass in the DFT code, once with HSE06 and twice with dielectric-dependent PBE0, 6 runs (101 atoms): 376 to 918 s each on 16 vCPUs (Intel Xeon).", "melt and quench of the insulator on the channel with PET-MAD, 10 runs (282 atoms): 659 to 2,137 s each on 16 vCPUs (AMD EPYC, Intel Xeon).", "r²SCAN relaxation of the stack in the DFT code, 10 runs (372 atoms): 440 to 1,296 s each on 16 vCPUs (Intel Xeon)."]}